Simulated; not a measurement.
{"formula": "YSc2Cu", "space_group": "Pnma", "property": "altermagnetism and spin splitting", "method": {"name": "r²SCAN", "program": "The DFT code and BoltzTraP2 26.3.1", "known_error": "Its classing of a given order agreed with a second analysis for all 137 antiferromagnets in our tests, and r²SCAN overstated the largest splitting by 40% in the one metal that we set against photoemission (Yang et al., arXiv:2405.12575)."}, "notes": ["The remaining notes are on the crystal's structure and ground state.", "r²SCAN can give a metal moments that are too large, or that the real one lacks, and can choose the wrong order."], "values": {"is_altermagnet": true, "largest_spin_moment_within_a_sphere_μB": 0.2, "wave_type": "d", "mean_splitting_in_the_top_1_eV_of_filled_states_eV": 0.03, "mean_splitting_in_the_bottom_1_eV_of_empty_states_eV": 0.028, "largest_splitting_in_those_filled_states_eV": 0.182, "largest_spin_polarisation_of_a_current_percent": null, "is_clearly_below_other_sorts_of_order": null, "best_other_order_less_best_altermagnet_meV_per_magnetic_atom": 4.1}, "structure": {"cell": {"a": 6.544, "b": 9.554, "c": 5.971}, "sites": [["Y", "4c", 0.0204, 0.25, 0.13], ["Sc", "8d", 0.1806, 0.0568, 0.6804], ["Cu", "4c", 0.404, 0.25, 0.9145]], "relaxed_in": "r²SCAN", "starting_structure": "a calculated one from the Alexandria database"}, "ground_state": {"method": "r²SCAN", "program": "dft", "energy_above_hull_meV_per_atom": 48, "magnetic_order": "antiferromagnetic"}, "notes_on_the_results": {"notes": ["In the calculated order, spins are parallel out to 3.38 Å, and opposed in all of the Sc–Sc pairs at 3.69 Å and in none at 4.62 Å. The real crystal's pattern can be another.", "It is an altermagnet, of d-wave type. No translation or inversion takes one spin's atoms to the other's, but a twofold screw rotation does. So the two spins' bands are split, with a sign that changes across two surfaces through Γ. Of the orders that were searched, the best that isn't an altermagnet lies 4.1 meV per Sc higher. An order that alternates from cell to cell is no altermagnet. For each of the 7 distinct ways to double the cell, the one that is most like this order was also run, with no atom moved from this order's own relaxed structure. The lowest of those, which alternates across the (001) planes, lies 6 meV per Sc higher. The energy that is given for the best other order counts the lowest of the doubled cells too.", "The splittings leave out spin–orbit coupling, and are between each band and the same band of the other spin at its k-point. A mean splitting is over a mesh of 251 k-points that is skewed to keep off the planes where symmetry allows no splitting. The largest splitting found in the top 1 eV of the filled states is 0.18 eV, between −0.63 and −0.45 eV from the Fermi level, at a point near k = (0.21, 0.3, 0.06). Bands are paired in order of energy, which understates a splitting where they cross. By BoltzTraP2, at 300 K and with one relaxation time for both spins, a current is polarised by 2% at most, which is less than the k-mesh resolves. Here k is in the reciprocal axes of the conventional cell."]}, "run_times": {"this_property": ["r²SCAN single point with band energies (16 atoms, 240 k-points, bands at 125 k-points, spin-polarised): 2.1 min on 16 vCPUs (Intel Xeon).", "BoltzTraP2, band interpolation and Boltzmann transport for one spin (16 atoms, 14 bands, 162 irreducible k-points): 3 s on 16 vCPUs (AMD EPYC).", "r²SCAN single point, 8 runs (spin-polarised): from 24 s (16 atoms, 128 k-points) to 14 min (32 atoms, 64 k-points) on 16 vCPUs, summing to 34 min.", "Together these used 9.7 vCPU-hours."]}}